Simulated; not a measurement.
{"formula": "HgCdS2", "space_group": "R-3m", "property": "band gap", "method": {"name": "HSE06, without phonons or spin–orbit coupling, but for the values that name the coupling", "program": "dft", "known_error": "In our tests on 150 semiconductors to which it gave 1 to 4 eV, HSE06 missed the measured gap by 0.3 eV on average, and was up to about 1 eV too narrow in ionic ones."}, "notes": ["The change that spin–orbit coupling makes to the gap is from HSE06 made self-consistent with it.", "Coordinates of k are in the reciprocal axes of the conventional cell."], "caution": "The crystal's structure or ground state is in some doubt; see the notes after the results.", "structure": {"cell": {"a": 4.06, "c": 21.81}, "sites": [["Hg", "3a", 0, 0, 0], ["Cd", "3b", 0, 0, 0.5], ["S", "6c", 0, 0, 0.1059]], "relaxed_in": "r²SCAN+rVV10", "starting_structure": "a calculated one from the Alexandria database"}, "values": {"band_gap_eV": 1.65, "gap_type": "indirect", "valence_top_at": "zone-boundary point k = (0, 0.5, 1)", "conduction_bottom_at": "Γ", "least_direct_gap_eV": 1.83, "least_direct_gap_at": "Γ", "band_gap_with_spin_orbit_eV": 1.68, "least_direct_gap_with_spin_orbit_eV": 1.83}, "ground_state": {"method": "r²SCAN+rVV10", "program": "dft", "energy_above_hull_meV_per_atom": 106, "band_gap_eV": 1.07, "band_gap_with_spin_orbit_eV": 1.09, "magnetic_order": "none"}, "notes_on_the_results": {"notes": ["The remaining notes are on the crystal's structure and ground state.", "Another structure of this formula, one built by analogy in space group P-4m2, lies 80 meV per atom below the crystal."]}, "run_times": {"this_property": ["HSE06 single point with band energies (4 atoms, 196 k-points, bands at 4 k-points): 20 s on 16 vCPUs (Intel Xeon).", "HSE06 single point (4 atoms, 32 k-points): 5 s on 16 vCPUs (AMD EPYC).", "HSE06+SOC single point (4 atoms, 32 k-points): 15 s on 16 vCPUs (Intel Xeon).", "Together these used 11 vCPU-minutes."]}}